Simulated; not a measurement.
{"formula": "Sr2CoCuN", "space_group": "P4/mmm", "property": "magnetocrystalline anisotropy and orbital moments", "method": {"name": "r²SCAN with spin–orbit coupling, in the projected form, by second variation, summed by tetrahedra", "program": "dft", "known_error": "On 20 ferromagnetic metals in our tests, given their measured structures and orders, it had the measured easy direction for 16 and the anisotropy constant within a factor of two for 10, but another order can reverse its sign. r²SCAN has no unique form for spins that can tilt. On 60 random magnets with small cells, in the DFT code but with smearing, older PAW data and coarser k-meshes, the spin–orbit part in its multicollinear form, which we trust less, differed from the projected form's by a median of 21%, and had the other sign for 6. In the projected form, second variation came within 10% of self-consistent runs for 56 of the 58 of those that had both."}, "notes": ["The anisotropy is for 0 K, and includes the dipolar energy. We haven't tested the orbital moments against measurements.", "The remaining notes are on the crystal's structure and ground state.", "r²SCAN can give a metal moments that are too large, or that the real one lacks, and can choose the wrong order.", "r²SCAN puts the magnetic metals Cr, Fe and Co too low in energy beside many of their compounds, so this crystal's energy above the hull may be too high."], "structure": {"cell": {"a": 5.358, "c": 3.553}, "sites": [["Sr", "2e", 0, 0.5, 0.5], ["Co", "1a", 0, 0, 0], ["Cu", "1c", 0.5, 0.5, 0], ["N", "1b", 0, 0, 0.5]], "relaxed_in": "r²SCAN", "starting_structure": "a calculated one from the Alexandria database"}, "values": {"anisotropy_constant_MJ_per_m3": -0.49, "anisotropy_energy_meV_per_magnetic_atom": -0.31, "easy_plane_at_right_angles_to": "c", "direction_is_clear_of_the_k_point_error": true, "orbital_moments_μB": {"spins along c": {"Co": 0.031}, "spins along a": {"Co": 0.058}}}, "ground_state": {"method": "r²SCAN", "program": "dft", "energy_above_hull_meV_per_atom": 105, "magnetic_order": "antiferromagnetic"}, "notes_on_the_results": {"notes": ["In the calculated order, spins are opposed in all of the Co–Co pairs at 3.55 Å. The real crystal's pattern can be another.", "Spin–orbit coupling is added to the collinear state by second variation. In r²SCAN the spin moments within atomic spheres are Co ±1.26 μB.", "The spins lie in the plane at right angles to c. Along c they cost 0.311 meV per magnetic atom more, so K = −0.49 MJ/m³, to within about 0.01 from the k-points and how they are summed.", "In meV per magnetic atom, the energy along a less that along c is made of −0.303 from spin–orbit coupling in second variation with smearing, −0.001 from removing the smearing and −0.008 from the dipolar fields between the atoms (without a sample's shape). Half the change in each element's spin–orbit energy is Sr −0.016, Co −0.273, Cu −0.002, N −0.014. That splits what two elements cause together equally between them, and would add up to the first part if second order were exact.", "Orbital moments are means over a site's atoms, projected on orthogonalised (Löwdin) atomic orbitals, in second variation, and positive where parallel to the atom's spin.", "The dipolar part is summed over the spin density of the run without spin–orbit coupling. It leaves out each atom's field on itself, taking an atom to be all the points that lie nearest to it. With touching spheres as the atoms, it would be −0.009 meV per magnetic atom, in place of −0.008.", "In its projected form, r²SCAN sees the spin density only along the direction that is being tested, so a tilt of the spins away from that direction has no exchange field.", "The finest k-mesh has 1,728 points. The directions' energies are summed on it by tetrahedra, which have no smearing but converge more slowly with the k-mesh. The density, the spin and orbital moments and the elements' shares have a Gaussian smearing of 0.1 eV. The PAW data and the cutoff, of 561 eV, are the defaults of the DFT code."]}, "run_times": {"this_property": ["r²SCAN single point (10 atoms, 216 k-points, spin-polarised): 16 s on 4 vCPUs (Intel Xeon).", "NumPy and SciPy, dipolar sum over the spin density: 4 s on 4 vCPUs (Intel Xeon).", "r²SCAN single point with force-theorem magnetic anisotropy, continued from the converged state (10 atoms, 216 k-points, 1,728-point k-mesh for the non-self-consistent bands, spin-polarised): 2.9 min on 4 vCPUs (Intel Xeon).", "Together these used 13 vCPU-minutes."]}}